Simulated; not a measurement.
{"step": "Si–H–Si → Si–Si + H on a nearby anion, in a cell of charge +1", "site": "one of the stack's own Si–Si bonds", "place": "0.1 Å into the amorphous Si₄O₅N₂ from interface 2, Si(001) under Si₄O₅N₂", "stack": "Si₄O₅N₂ on Si(001)", "series": ["the reactions of one bond (at Si6–Si156, one of the stack's own Si–Si bonds) in a stack of Si₄O₅N₂ on Si(001), by the reagent"], "model": "The clean cell has 236 atoms and is 11.5 × 11.5 Å in the plane. It repeats 18 Å of Si and 11 Å of amorphous Si₄O₅N₂, with no vacuum. In the plane the Si has r²SCAN's lattice constant (a = 5.444 Å). The film is one small, fully bonded network of about 2.4 g/cm³, which stands in for the glass. The channel's atoms with one, two and three bonds to O or N number 4, 4 and 1 at interface 1, and 4, 5 and 3 at interface 2. The cell is one of 48 networks that were annealed by switching bonds under a model of springs, with six H atoms on chosen sorts of site. The learned potential PET-MAD relaxed the lowest, and r²SCAN chose among eight for a low energy, a clean gap, a small field in the channel and a usual density. The cell was aged until 47 anneals and pushes with PET-MAD proposed nothing that r²SCAN put 0.01 eV lower. r²SCAN then relaxed its atoms and its period. A real interface has many local structures, and this is only one.", "method": "Plane-wave PAW DFT in our DFT code, with waves that fade out about a cutoff of 510 eV and end at 561, the one k-point (¼, ¼, ¼) and 0.01 eV of Gaussian smearing. A model of springs sketched routes for this step, with its possible partners and the sides from which they meet. A learned potential followed those, and proposed 4 routes. The meta-GGA r²SCAN took a single point at each one's top, and relaxed the ends of each, with all atoms free in a fixed lattice. It ran a climbing-image nudged elastic band of five inner images on 1 of them. The screened hybrid HSE06 then relaxed that route's ends and band again. The values in the double range-separated hybrid HISS are single points on HSE06's structures. A charge's periodic images are removed by this study's own solution of Komsa and Pasquarello's model for layered dielectrics. A band edge is the bulk's in the same functional, lined up by the potential in its layer. Every functional's start, top and end were solved with a search for lower electronic states. This is one step at one site of one model, and another mechanism can be lower. The energies have no vibrations, tunnelling or temperature.", "known_errors": "Against 10 measured activation energies of H₂'s reaction with dangling bonds and of the H's loss, with zero-point terms, HSE06 was 0.35 eV off on average (16% of their size). That missed our marks, but beat predicting no change between like cases. The others' mean misses were: HISS 0.36 eV (17%), r²SCAN 0.39 eV (18%). At the Si and Ge of a channel, its barriers counted from H₂ in the gas were on average 0.33 eV too low (21%), and its energies to free an H atom 0.48 eV too high (18%). Some of the measured barriers count from H₂ dissolved in the oxide, which could move that first error by 0.1 eV (6%) either way. Those are all in Si, SiGe, SiC or SiO₂, and no other material's, passivant's or step's energy was checked. In 162 cases drawn at random, a wider search from another seed found a top over 0.1 eV lower in r²SCAN for 11, by up to 1.05 eV (65% of its barrier). In 124 cases, VASP's r²SCAN barrier on the same structures differed by 0.01 eV on average (0.9%).", "notes": ["In HSE06 and r²SCAN the program warned that an end may lie above its minimum, which would make the barrier from it too low.", "In HSE06 the path passes a well of at least 0.72 eV, so it is more than one step, and only one of its tops was climbed.", "In HSE06 the path dips at least 0.39 eV under its start on that side of the top, so the barrier from that dip is higher.", "In r²SCAN the path passes a well of at least 0.66 eV, so it is more than one step, and only one of its tops was climbed.", "In r²SCAN the path dips at least 0.32 eV under its start on that side of the top, so the barrier from that dip is higher.", "In r²SCAN another route's end, with the products placed otherwise, lies 0.72 eV under this one's, so the barrier from there is that much higher."], "conventions": "The reaction energy is the end's less the start's. Each is this route's own local minimum, with the reactants or the products side by side, and their lowest form can lie well under it. Atoms keep their numbers in the clean stack, but for added ones and the site's own H, which follow those, and z runs across the layers. Each near atom is given in one periodic image, so a bond may cross the cell's edge. An IAO charge is an atom's charge in our DFT code's intrinsic atomic orbitals. This thin cell's gap is wider than the bulk's, so it can hold a carrier on atoms that it would leave in a thick layer.", "bonds_in_HSE06": {"broken": ["Si6–H237", "Si156–H237"], "formed": ["Si6–Si156", "O193–H237"]}, "barrier_eV": {"HSE06": 1.03, "HISS": 1.24, "r²SCAN": 1.01}, "reverse_barrier_eV": {"HSE06": 1.0, "HISS": 1.18, "r²SCAN": 0.88}, "reaction_energy_eV": {"HSE06": 0.02, "HISS": 0.06, "r²SCAN": 0.13}, "agreement_of_the_functionals": {"spread_of_the_barrier": "0.23 eV, or 22% of HSE06's barrier", "all_give_the_reaction_energy_one_sign": true}, "paths": {"HSE06": {"distance_along_it_angstrom": [0.0, 1.32, 2.43, 3.55, 5.14, 6.79, 8.51], "uncorrected_energy_eV": [0.0, 0.15, 0.33, -0.39, 1.04, 0.23, 0.01], "lengths_angstrom": {"Si6–Si156": [2.81, 2.85, 2.3, 2.26, 2.26, 2.26, 2.28], "Si6–H237": [1.57, 1.52, 1.55, 1.63, 2.0, 3.18, 4.11], "Si156–H237": [1.54, 1.55, 2.2, 3.05, 2.16, 2.21, 2.35], "O193–H237": [2.33, 2.09, 2.24, 3.01, 1.34, 0.98, 0.98]}}, "r²SCAN": {"distance_along_it_angstrom": [0.0, 1.58, 3.06, 4.52, 5.57, 6.81, 8.03], "uncorrected_energy_eV": [0.0, 0.34, -0.32, 1.02, 0.46, 0.28, 0.12], "lengths_angstrom": {"Si6–Si156": [2.82, 2.68, 2.26, 2.26, 2.27, 2.27, 2.28], "Si6–H237": [1.57, 1.52, 1.63, 2.05, 2.8, 3.51, 4.12], "Si156–H237": [1.53, 1.65, 2.89, 2.17, 2.2, 2.22, 2.37], "O193–H237": [2.34, 2.05, 2.81, 1.33, 0.98, 1.0, 0.99]}}}, "hydrogen's_vibrations_in_r²SCAN": {"moving_atoms_with_all_others_held": ["H237"], "harmonic_modes_per_cm": {"start": [755, 1193, 2269], "top": ["1286i", 897, 1032], "end": [551, 1152, 3208]}, "zero_point_energy_to_add_eV": {"barrier": {"H": -0.142, "D": -0.1}, "reverse_barrier": {"H": -0.185, "D": -0.131}, "reaction_energy": {"H": 0.043, "D": 0.03}}}, "rates": {"about": "Estimates as (kT/h) exp(−barrier/kT), with any zero-point term above, and with no entropy or tunnelling. They are for atoms that already lie as at that end, so the supply of a reactant isn't in them. A barrier under 0.15 eV has none, nor has a path with no top between its ends, or an end that is held or that lies over a dip. The isotope ratio is from the harmonic partition functions of the modes above. An error of 0.1 eV is a factor of 18 at 125 °C, and of 6 at 400 °C.", "reverse at 125 °C": {"log10_per_second": {"HSE06": 2.6, "HISS": 0.3, "r²SCAN": 4.1}, "spread_in_decades": 3.8, "rate_over_that_with_D_for_every_moving_H": 5.1}, "reverse at 400 °C": {"log10_per_second": {"HSE06": 7.0, "HISS": 5.7, "r²SCAN": 7.9}, "spread_in_decades": 2.2, "rate_over_that_with_D_for_every_moving_H": 2.7}}, "electrons_in_HSE06": {"gap of Si, eV": 1.13, "start": {"iao_charges": {"H237": -0.16, "Si6": 0.66, "Si156": 1.63, "O193": -0.89}}, "top": {"iao_charges": {"H237": 0.23, "Si6": 0.38, "Si156": 1.36, "O193": -0.79}}, "end": {"iao_charges": {"H237": 0.42, "Si6": 0.33, "Si156": 1.33, "O193": -0.72}}}, "ends_in_HSE06": {"start": [{"atom": "H237", "bonds_angstrom": {"Si156": 1.537, "Si6": 1.566}, "bond_angles_degrees": [129.9]}, {"atom": "Si6", "bonds_angstrom": {"H237": 1.566, "N142": 1.732, "Si15": 2.268, "Si14": 2.308}, "bond_angles_degrees": [81.7, 94.4, 110.4, 117.3, 122.0, 125.8]}, {"atom": "Si156", "bonds_angstrom": {"H237": 1.537, "O193": 1.588, "O220": 1.598, "N130": 1.698}, "bond_angles_degrees": [92.0, 96.7, 106.5, 114.5, 118.1, 120.8]}, {"atom": "O193", "bonds_angstrom": {"Si156": 1.588, "Si7": 1.664}, "bond_angles_degrees": [150.4]}], "end": [{"atom": "H237", "bonds_angstrom": {"O193": 0.984}}, {"atom": "Si6", "bonds_angstrom": {"N142": 1.77, "Si15": 2.267, "Si156": 2.28, "Si14": 2.311}, "bond_angles_degrees": [91.9, 106.5, 111.7, 112.6, 112.8, 119.6]}, {"atom": "Si156", "bonds_angstrom": {"O220": 1.618, "O193": 1.726, "N130": 1.729, "Si6": 2.28}, "bond_angles_degrees": [100.4, 103.3, 108.3, 113.0, 114.0, 117.9]}, {"atom": "O193", "bonds_angstrom": {"H237": 0.984, "Si156": 1.726, "Si7": 1.859}, "bond_angles_degrees": [103.5, 117.6, 137.2]}]}, "near_atoms_in_HSE06_angstrom": {"start": {"H237": [-0.78, -1.59, -0.89], "O193": [1.14, -0.29, -1.19], "Si14": [-1.25, 1.09, 1.16], "Si6": [-1.75, -0.92, 0.14], "Si156": [0.0, -0.97, -2.06], "O121": [-1.59, 1.82, -0.31], "Si7": [2.56, -0.41, -0.32], "N130": [-1.11, -0.01, -2.92], "O221": [0.1, 2.33, -2.32], "Si17": [2.65, 1.29, 1.31], "Si15": [-1.3, -2.81, 1.3], "N142": [-3.04, -0.71, -1.0], "O220": [0.37, -2.4, -2.65], "O201": [3.59, -0.18, -1.54], "Si162": [1.44, 3.11, -1.82], "Si18": [2.81, -2.46, 0.92], "Si153": [-0.47, 1.48, -3.58], "Si181": [-2.82, -0.43, -2.73], "N123": [2.66, 2.45, -2.83], "Si1": [-4.61, -0.65, -0.22], "N145": [0.9, 1.21, -4.55], "Si25": [-3.1, -2.51, 2.78], "Si5": [-1.81, -4.52, -0.3], "Si177": [-0.27, -3.82, -3.2], "N137": [-1.11, -4.68, -1.92], "Si168": [4.92, -0.12, -2.44], "Si151": [2.18, 2.37, -4.45], "H146": [0.83, 0.68, -5.41]}, "top, those over 0.1 Å from the start": {"H237": [0.0, 0.0, 0.0], "O193": [0.95, -0.3, -0.89], "Si14": [-1.18, 1.02, 1.08], "Si6": [-1.69, -1.05, -0.17], "Si156": [-0.23, -1.02, -1.89], "N142": [-3.13, -0.69, -1.07], "O220": [0.35, -2.4, -2.51], "O201": [3.38, -0.2, -1.69], "Si168": [4.81, -0.11, -2.44]}, "end, those over 0.1 Å from the start": {"H237": [1.76, 0.32, -2.2], "O193": [1.33, -0.22, -1.51], "Si6": [-1.51, -0.91, -0.05], "Si156": [-0.18, -0.97, -1.9], "Si7": [2.66, -0.43, -0.23], "O220": [0.26, -2.42, -2.47], "O201": [3.72, -0.15, -1.41], "Si1": [-4.51, -0.68, -0.23]}}, "run_times": ["r²SCAN relaxation in our DFT code (236 atoms): 60 s on 16 vCPUs (AMD EPYC).", "r²SCAN single point with a search for lower states in our DFT code (236 atoms): 93 s on 16 vCPUs (AMD EPYC).", "sketches of the reaction's routes from a model of springs: 5 s on 2 vCPUs (Intel Xeon).", "searches for saddles and their ends with a learned potential, and not DFT (237 atoms): 28 s on one shared H100.", "r²SCAN single point in our DFT code, 4 runs (237 atoms): 63 to 85 s each on 16 vCPUs (AMD EPYC 9755, Intel Xeon Platinum 8259CL).", "r²SCAN relaxation of a reaction's end in our DFT code, 10 runs (237 atoms): 96 to 205 s each on 16 vCPUs (AMD EPYC 9755, Intel Xeon).", "r²SCAN elastic band in our DFT code (237 atoms): 1,506 s on 16 vCPUs (Intel Xeon).", "r²SCAN single point with a search for lower states in our DFT code, 3 runs (237 atoms): 11 to 16 s each on one H100.", "HSE06 relaxation in our DFT code (236 atoms): 245 s on 16 vCPUs (AMD EPYC).", "HSE06 single point with a search for lower states in our DFT code (236 atoms): 29 s on one H200.", "HSE06 relaxation of a reaction's end in our DFT code, 2 runs (237 atoms): 15 to 23 s each on one H100.", "HSE06 elastic band in our DFT code (237 atoms): 97 s on one H100.", "HSE06 single point with a search for lower states in our DFT code, 3 runs (237 atoms): 31 to 35 s each on one H100.", "HISS single point with a search for lower states in our DFT code, 3 runs (237 atoms): 49 to 81 s each on one H100.", "HISS single point with a search for lower states in our DFT code (236 atoms): 48 s on one H200.", "r²SCAN displacements of hydrogen in our DFT code, 3 runs (237 atoms): 190 to 313 s each on 16 vCPUs (AMD EPYC 9755, Intel Xeon, Intel Xeon 6975P-C)."]}